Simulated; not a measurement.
{"formula": "Sr2RuTaO6", "space_group": "C2/m", "property": "magnetic ordering temperature, exchange couplings and magnons", "method": {"name": "r²SCAN linear response, with a classical Monte Carlo", "program": "The DFT code and UppASD 6.0.2"}, "notes": ["These values belong to the calculated collinear order, which may well not be the real one, and another order would have others.", "The spins are turned slightly, with all the electrons free to relax, and the energy is mapped on E = −Σ J e·e over pairs of unit vectors, so a positive J favours parallel spins.", "The Curie–Weiss temperature is much rougher than an ordering temperature, and can have the wrong sign where couplings compete.", "A coupling's neighbours are the number of such pairs that an atom of its first site has, on average.", "The values leave out spin–orbit coupling.", "The remaining notes are on the crystal's structure and ground state.", "Without a U, r²SCAN can turn an insulating oxide or halide with moments into a metal.", "The magnetic orders were compared without spin–orbit coupling, which is strong on Ru, and can change which is lowest.", "r²SCAN can give a metal moments that are too large, or that the real one lacks, and can choose the wrong order."], "caution": "Some of these results are doubtful; see the notes after them.", "values": {"curie_temperature_K": 253, "mean_field_temperature_K": 323, "curie_weiss_temperature_K": 323, "model_keeps_the_order": true, "magnon_bandwidth_meV": 254, "spin_wave_stiffness_meV_Å2": 826, "exchange_stiffness_pJ_per_m": 2.6, "mean_spins_with_what_they_induce_μB": {"Ru": 1.0}, "chief_couplings": [{"pair": "Ru–Ru", "distance_Å": 5.61, "neighbours": 8, "J_meV": 8.5}, {"pair": "Ru–Ru", "distance_Å": 5.61, "neighbours": 2, "J_meV": 4.8}, {"pair": "Ru–Ru", "distance_Å": 5.68, "neighbours": 2, "J_meV": 4.1}, {"pair": "Ru–Ru", "distance_Å": 7.91, "neighbours": 2, "J_meV": 0.7}, {"pair": "Ru–Ru", "distance_Å": 7.98, "neighbours": 4, "J_meV": 0.6}, {"pair": "Ru–Ru", "distance_Å": 9.69, "neighbours": 4, "J_meV": -0.6}, {"pair": "Ru–Ru", "distance_Å": 9.71, "neighbours": 10, "J_meV": -0.4}]}, "structure": {"cell": {"a": 9.75, "b": 5.601, "c": 5.684, "beta": 125.83}, "sites": [["Sr", "4i", 0.252, 0, 0.7495], ["Ru", "2a", 0, 0, 0], ["Ta", "2d", 0, 0.5, 0.5], ["O", "4i", 0.2524, 0, 0.203], ["O", "8j", 0.0255, 0.2526, 0.2803]], "relaxed_in": "r²SCAN", "starting_structure": "a calculated one, made by putting other elements into a structure from the Materials Project or the Crystallography Open Database and relaxing it with the learned potential PET-OMat"}, "ground_state": {"method": "r²SCAN", "program": "dft", "energy_above_hull_meV_per_atom": 15, "magnetic_order": "ferromagnetic"}, "notes_on_the_results": {"notes": ["An oxide or a halide without a gap is often a false metal, whose couplings can be far from the real crystal's.", "In this calculation it is a metal.", "All of one atom's couplings add up to: Ru +83.5 meV. The model fades them out between 12 and 24 Å, and each sum is of the faded ones, though the chief couplings are given whole.", "In the model this order is stable against every small turn, so no spiral, canting or other order lies lower.", "Moments this small change their size as they turn, which the model leaves out, so the temperatures may be wrong by a factor of two or more.", "The magnons are from linear spin-wave theory without anisotropy. Their stiffness is the geometric mean of three principal values that run from 750 to 950 meV Å². The higher magnons would be broadened by the electrons' spin flips. The model holds these small moments at a fixed size, so its magnons may be far off.", "The response is on a k-mesh of 729 points, with a smearing of 0.1 eV.", "A metal's distant couplings converge slowly. In our test on 142 metals of up to 16 atoms, by the force theorem, a k-mesh 1.5 times as fine, with the couplings faded out by 36 Å, changed the mean-field temperature by a median 1%. It changed those stiffnesses and magnon speeds that we would give as values by a median 3%, and one in ten by over 14%, and it reversed the order's stability against small turns in 9 of the metals."]}, "run_times": {"this_property": ["r²SCAN single point (10 atoms, 5×5×5 k-mesh, spin-polarised, light settings): 13 s on 4 vCPUs (AMD EPYC).", "r²SCAN single point with exchange couplings (10 atoms, 9×9×9 k-mesh, spin-polarised): 19 min on 8 vCPUs (Intel Xeon).", "UppASD, classical Heisenberg Monte Carlo temperature scan with the model's ground state and spin waves (1 spin and 227 couplings per cell, supercells of some thousands of spins): 3.0 min on 2 vCPUs (Intel Xeon).", "Together these used 2.7 vCPU-hours."]}}